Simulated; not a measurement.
{"material": "amorphous SiO₂/largely crystalline HfO₂ with an oxide layer of 75% Sm and 25% Ga", "family": "dipole layers between amorphous silica and largely crystalline hafnia", "design": {"dopant": "Sm", "codopant": "Ga", "share": 25}, "added_cations_1e14_per_cm2": {"Ga": 1.81, "Sm": 5.44}, "method": "Learned potentials made this structure. NEP89 quenched the two films, and PET-MAD relaxed them, and then, with every mass set to 25 u, melted the middle of the stack at 5000 K, held it at 3200 K for 4.5 ps, cooled it to 1400 K in 9 ps and then to 100 K, and relaxed it. r²SCAN in our DFT code at 500 eV (PAW, Γ point, dipole correction) then relaxed it for up to 12 steps, towards 0.12 eV/Å. Atoms tagged 0 stayed where the potentials put them, and those tagged 2 moved as one body. The undoped stacks' and crystalline oxides' values were calculated beforehand in our DFT code, with the same PAW files. A threshold shift is the vacuum step of a blank, which is the same stack with a layer of HfO₂, less this stack's. The learned potential is poor for open 4f shells, so it melted Y in place of Sm, and only the DFT relaxation tells the two apart. There Sm is trivalent, with its 4f electrons held in the core, so their levels are left out of the gap.", "check_against_measurements": "This method missed its check: for six elements, differences between mean shifts were 0.32 V off, where 0.25 was allowed and predicting no change gives 0.44. That supports a large change's direction, and not its size. The other quantities are unchecked. No measured shift was compared for Ga. No measured shift was compared for Sm.", "limits": "There is no silicon channel, gate metal or fixed charge, and the layer was put at the interface by hand. The potentials have no explicit long-range electrostatics. PET-MAD's energies favour large dipoles more than r²SCAN's do, so it probably exaggerates differences between layers. The slab's free faces can set its gap. The melt's height is fixed by an assumed volume for each oxide, which the added thickness mostly repeats.", "note": "This is one small glass. Its step scatters from glass to glass by 0.6 to 1.2 V, depending on the layer, so only the mean of many is a prediction. A state's shares are as our DFT code divides it among the atoms, and another division would give other shares.", "caution": "Some of these results are doubtful; see the notes after them.", "zero_of_the_shifts": "The blank only adds HfO₂ to HfO₂, which should shift nothing, yet its vacuum step lies 0.26 ± 0.05 V from that of the stack with no layer, for an unknown cause. So the zero of these shifts is unsure by about that much, and those from the blank were mostly more negative than the measured ones.", "threshold_shift_of_all_cells_V": {"mean": -0.354, "standard_error": 0.072, "cells": 126, "mean_from_the_stack_with_no_layer": -0.102}, "r2SCAN": {"vacuum_step_hafnia_less_silica_eV": -1.178, "slab_gap_eV": 4.152, "highest_filled_state_shares": {"O": 0.94, "Si": 0.01, "Hf": 0.01, "Sm": 0.03, "Ga": 0.0}, "lowest_empty_state_shares": {"O": 0.45, "Si": 0.01, "Hf": 0.45, "Sm": 0.04, "Ga": 0.05}, "threshold_shift_V": -0.323, "largest_force_left_eV_per_angstrom": 0.82, "dopants": {"Ga": {"effective_coordination_number": 4.27, "oxygen_bond_angstrom": 1.893, "share_of_its_oxygens_on_Si": 0.22, "share_of_its_oxygens_on_Hf": 0.78}, "Sm": {"effective_coordination_number": 5.51, "oxygen_bond_angstrom": 2.364, "share_of_its_oxygens_on_Si": 0.5, "share_of_its_oxygens_on_Hf": 0.54}}, "Si_O_Si_bridges": 41, "oxygens_on_one_Si": 14, "O_O_bonds": 0}, "structure_from_the_learned_potentials": {"cell_angstrom": [10.5, 10.5, 29.0], "elements": "O Si O O O O Si O O O Si O O O Si O O Si O Si O Si O O O Si O Si Si O Si Si O O O O Si O O O O O Si O O O O O Si Si Si Si O O O O O O O O Si O O Si Si Si O O Si O Si O O Hf O Hf Hf Hf Hf O Hf O Hf Hf O O Hf O Hf O Hf O Hf O O Hf O O O Hf O Hf O O O O O O O O O O Hf O O O O O O O O O O O Hf Hf Hf O Hf O O Hf O O O O Hf O Hf O Hf O O O Sm Sm O O O O O Sm O O Ga O O O Ga O Sm O Sm Sm", "tags": "01010000100110100100010101110100001000111101111011010101101111101001001111221122122112121211222211111221222112212122211112221221111212111222212111111111111111111111", "positions_angstrom": [[2.121, 7.28, 5.155], [6.818, 9.704, 9.438], [10.264, 1.556, 7.89], [6.844, 4.252, 13.106], [2.691, 8.242, 7.644], [8.355, 8.876, 6.709], [4.831, 10.38, 6.039], [0.05, 10.174, 5.929], [7.954, 2.395, 11.306], [6.27, 8.581, 8.277], [0.687, 0.964, 6.666], [3.052, 8.95, 11.013], [1.201, 2.807, 10.049], [10.127, 7.461, 5.526], [1.87, 7.867, 11.273], [0.096, 8.623, 7.942], [5.405, 4.219, 6.305], [6.095, 4.864, 9.785], [1.073, 3.748, 7.495], [0.381, 2.865, 8.649], [3.674, 9.359, 5.46], [1.052, 2.897, 11.705], [3.021, 3.514, 5.632], [8.9, 6.979, 11.942], [0.8, 4.905, 5.171], [2.936, 0.048, 15.424], [5.586, 4.446, 15.529], [5.326, 4.22, 12.575], [0.868, 6.426, 5.739], [6.84, 3.524, 9.225], [1.425, 3.586, 5.919], [3.498, 0.993, 8.261], [4.831, 1.484, 5.564], [4.603, 10.494, 7.631], [7.472, 0.761, 9.207], [6.742, 6.724, 6.548], [9.913, 8.779, 6.48], [4.023, 2.496, 7.863], [3.319, 0.761, 9.822], [2.285, 6.783, 12.341], [9.169, 9.189, 13.633], [0.625, 4.379, 12.276], [6.857, 8.356, 6.791], [5.112, 4.319, 10.982], [5.49, 9.879, 10.322], [9.328, 3.187, 9.266], [7.005, 6.055, 10.5], [1.055, 6.288, 7.357], [4.987, 5.796, 14.871], [7.452, 7.471, 11.288], [1.317, 7.613, 8.247], [9.892, 7.97, 12.809], [0.813, 2.128, 5.516], [0.526, 8.621, 11.852], [2.126, 0.716, 7.409], [4.848, 2.771, 13.298], [2.814, 1.137, 14.228], [6.137, 9.443, 5.795], [10.422, 1.981, 12.444], [1.472, 7.272, 9.801], [4.023, 10.197, 10.835], [2.583, 2.633, 12.156], [4.481, 2.194, 19.463], [5.452, 5.758, 6.918], [7.919, 2.357, 9.707], [3.242, 7.932, 6.127], [4.287, 6.706, 6.311], [7.822, 8.716, 10.269], [4.372, 2.923, 6.32], [5.309, 5.519, 8.525], [3.616, 1.735, 12.98], [6.551, 8.032, 12.475], [2.147, 1.973, 18.433], [7.806, 5.904, 18.454], [2.595, 3.374, 21.824], [4.345, 4.788, 22.31], [4.492, 6.018, 18.618], [9.415, 3.139, 19.723], [4.345, 10.035, 22.323], [6.099, 5.9, 22.03], [6.153, 8.632, 19.686], [9.594, 3.37, 21.828], [0.845, 4.785, 22.31], [2.568, 8.425, 19.697], [2.613, 5.004, 18.254], [2.594, 0.648, 22.027], [9.723, 8.534, 19.706], [4.344, 8.661, 23.795], [0.83, 0.582, 17.726], [7.841, 3.413, 23.783], [4.131, 0.526, 18.437], [6.098, 4.683, 18.278], [9.596, 2.119, 23.412], [2.594, 8.622, 21.84], [4.341, 3.416, 23.781], [0.846, 10.034, 22.323], [1.26, 7.226, 16.361], [8.118, 7.243, 19.848], [2.446, 9.894, 18.316], [0.711, 5.784, 17.617], [3.448, 6.1, 15.425], [7.847, 4.786, 22.313], [0.844, 6.22, 23.841], [7.918, 9.74, 20.079], [4.345, 0.977, 23.84], [6.092, 3.376, 21.826], [6.092, 8.623, 21.84], [9.984, 1.483, 18.902], [7.206, 2.246, 16.705], [0.846, 0.976, 23.842], [0.848, 3.414, 23.78], [4.235, 0.456, 12.243], [2.595, 7.367, 23.419], [4.329, 4.605, 20.199], [7.85, 6.22, 23.843], [9.595, 0.643, 22.032], [6.097, 0.648, 22.029], [0.858, 7.212, 19.278], [7.889, 4.604, 20.16], [5.935, 10.105, 18.257], [3.468, 7.622, 17.885], [9.596, 5.898, 22.025], [9.593, 8.619, 21.838], [4.345, 6.221, 23.839], [6.124, 3.312, 19.736], [7.844, 10.033, 22.325], [6.095, 2.124, 23.41], [0.757, 4.169, 20.079], [2.62, 3.48, 19.617], [10.078, 1.533, 16.239], [7.612, 2.081, 19.55], [2.596, 2.124, 23.409], [4.3, 9.797, 20.176], [2.594, 5.9, 22.025], [5.859, 7.113, 15.104], [0.857, 9.654, 20.28], [6.703, 2.819, 14.933], [7.845, 0.974, 23.845], [9.596, 7.366, 23.419], [0.845, 8.661, 23.795], [6.097, 7.369, 23.421], [4.37, 7.27, 20.132], [7.84, 8.66, 23.797], [0.609, 4.569, 15.934], [6.481, 9.073, 14.383], [7.964, 0.514, 17.803], [3.898, 0.804, 16.482], [9.31, 6.74, 17.346], [7.072, 0.981, 14.109], [7.991, 9.568, 15.975], [9.386, 4.232, 17.935], [8.87, 3.978, 12.376], [1.399, 10.179, 15.87], [4.506, 5.388, 13.323], [9.742, 3.355, 16.214], [3.685, 9.126, 15.079], [10.437, 7.033, 14.025], [6.203, 7.184, 18.219], [3.036, 7.757, 16.134], [8.736, 3.259, 14.594], [9.829, 8.385, 15.898], [9.922, 9.529, 17.919], [1.636, 5.628, 13.959], [9.245, 0.903, 14.073]]}, "structure_after_r2SCAN": {"cell_angstrom": [10.5, 10.5, 29.0], "elements": "O Si O O O O Si O O O Si O O O Si O O Si O Si O Si O O O Si O Si Si O Si Si O O O O Si O O O O O Si O O O O O Si Si Si Si O O O O O O O O Si O O Si Si Si O O Si O Si O O Hf O Hf Hf Hf Hf O Hf O Hf Hf O O Hf O Hf O Hf O Hf O O Hf O O O Hf O Hf O O O O O O O O O O Hf O O O O O O O O O O O Hf Hf Hf O Hf O O Hf O O O O Hf O Hf O Hf O O O Sm Sm O O O O O Sm O O Ga O O O Ga O Sm O Sm Sm", "tags": "01010000100110100100010101110100001000111101111011010101101111101001001111221122122112121211222211111221222112212122211112221221111212111222212111111111111111111111", "positions_angstrom": [[2.121, 7.28, 5.155], [6.9, 9.659, 9.405], [10.264, 1.556, 7.89], [6.931, 4.267, 12.917], [2.691, 8.242, 7.644], [8.355, 8.876, 6.709], [4.831, 10.38, 6.039], [0.05, 10.174, 5.929], [7.951, 2.274, 11.281], [6.27, 8.581, 8.277], [0.687, 0.964, 6.666], [3.164, 8.887, 10.928], [1.372, 2.828, 9.91], [10.127, 7.461, 5.526], [1.976, 7.826, 11.237], [0.096, 8.623, 7.942], [5.405, 4.219, 6.305], [6.146, 4.769, 9.692], [1.073, 3.748, 7.495], [0.381, 2.865, 8.649], [3.674, 9.359, 5.46], [1.259, 2.84, 11.56], [3.021, 3.514, 5.632], [9.03, 6.858, 11.724], [0.8, 4.905, 5.171], [3.036, -0.079, 15.251], [5.784, 4.31, 15.377], [5.378, 4.19, 12.485], [0.868, 6.426, 5.739], [6.866, 3.408, 9.139], [1.425, 3.586, 5.919], [3.498, 0.993, 8.261], [4.831, 1.484, 5.564], [4.603, 10.494, 7.631], [7.568, 0.688, 9.127], [6.742, 6.724, 6.548], [9.913, 8.779, 6.48], [4.023, 2.496, 7.863], [3.384, 0.733, 9.826], [2.408, 6.784, 12.331], [9.125, 9.057, 13.39], [0.824, 4.29, 12.173], [6.857, 8.356, 6.791], [5.152, 4.307, 10.898], [5.608, 9.895, 10.312], [9.378, 3.17, 9.378], [7.21, 5.867, 10.331], [1.055, 6.288, 7.357], [5.196, 5.702, 14.816], [7.561, 7.331, 11.098], [1.317, 7.613, 8.247], [9.955, 7.865, 12.655], [0.813, 2.128, 5.516], [0.621, 8.587, 11.792], [2.126, 0.716, 7.409], [4.992, 2.711, 13.192], [2.892, 1.097, 14.127], [6.137, 9.443, 5.795], [10.648, 1.83, 12.113], [1.507, 7.23, 9.785], [4.119, 10.148, 10.798], [2.79, 2.572, 12.009], [4.585, 2.205, 19.288], [5.452, 5.758, 6.918], [7.935, 2.252, 9.692], [3.242, 7.932, 6.127], [4.287, 6.706, 6.311], [7.928, 8.628, 10.143], [4.372, 2.923, 6.32], [5.309, 5.519, 8.525], [3.755, 1.672, 12.903], [6.589, 7.811, 12.24], [2.286, 1.981, 18.246], [7.884, 5.934, 18.344], [2.678, 3.357, 21.669], [4.428, 4.772, 22.155], [4.558, 6.04, 18.441], [9.49, 3.174, 19.567], [4.427, 10.019, 22.168], [6.182, 5.884, 21.875], [6.235, 8.644, 19.525], [9.676, 3.354, 21.673], [0.927, 4.769, 22.155], [2.627, 8.424, 19.553], [2.692, 4.995, 18.112], [2.677, 0.632, 21.872], [9.811, 8.506, 19.537], [4.426, 8.645, 23.64], [0.939, 0.635, 17.514], [7.924, 3.396, 23.628], [4.183, 0.511, 18.316], [6.176, 4.705, 18.119], [9.678, 2.103, 23.257], [2.677, 8.606, 21.685], [4.424, 3.4, 23.626], [0.929, 10.017, 22.168], [1.408, 6.985, 16.136], [8.145, 7.264, 19.747], [2.484, 9.918, 18.211], [0.74, 5.659, 17.538], [3.749, 6.009, 15.538], [7.93, 4.769, 22.158], [0.927, 6.204, 23.686], [8.011, 9.756, 19.91], [4.428, 0.96, 23.685], [6.175, 3.359, 21.671], [6.175, 8.607, 21.685], [10.101, 1.571, 18.665], [7.872, 2.582, 16.411], [0.928, 0.959, 23.687], [0.93, 3.398, 23.626], [4.363, 0.345, 12.237], [2.678, 7.35, 23.264], [4.41, 4.614, 20.038], [7.933, 6.203, 23.688], [9.677, 0.626, 21.877], [6.18, 0.632, 21.874], [0.956, 7.204, 19.139], [7.944, 4.62, 20.036], [6.009, 10.134, 18.112], [3.53, 7.69, 17.766], [9.679, 5.882, 21.87], [9.676, 8.603, 21.684], [4.428, 6.205, 23.684], [6.193, 3.349, 19.588], [7.926, 10.017, 22.17], [6.178, 2.107, 23.256], [0.858, 4.175, 19.922], [2.722, 3.479, 19.457], [10.355, 1.491, 15.948], [7.682, 2.142, 19.309], [2.678, 2.108, 23.254], [4.377, 9.798, 20.026], [2.676, 5.884, 21.87], [6.147, 6.971, 14.937], [0.913, 9.631, 20.145], [7.01, 2.866, 14.602], [7.928, 0.958, 23.69], [9.679, 7.35, 23.264], [0.928, 8.645, 23.64], [6.18, 7.352, 23.266], [4.453, 7.26, 19.977], [7.923, 8.644, 23.642], [0.571, 4.463, 15.873], [6.592, 9.028, 14.16], [8.1, 0.516, 17.605], [3.988, 0.643, 16.334], [9.428, 6.831, 17.337], [7.186, 0.997, 14.027], [8.098, 9.551, 15.801], [9.501, 4.349, 17.894], [9.014, 4.128, 11.966], [1.516, 10.002, 15.709], [4.562, 5.311, 13.301], [9.664, 3.249, 16.052], [3.764, 8.998, 14.858], [10.469, 6.921, 13.865], [6.274, 7.215, 18.057], [3.131, 7.689, 16.008], [8.986, 3.238, 14.135], [9.995, 8.377, 15.746], [10.038, 9.583, 17.795], [1.772, 5.51, 13.976], [9.461, 0.892, 13.775]]}, "notes_on_the_results": {"known_limit": "Where our DFT code holds a lanthanide's 4f shell in the core, it uses pslibrary's PAW files with an added f projector. That projector was set by agreement with VASP, so a repeat in VASP isn't wholly independent. "}, "run_times": ["melt and quench of 2 cells with the learned potential PET-MAD, 64 runs (164 atoms): 3,313 to 5,301 s each on 4 vCPUs (AMD EPYC, Intel Xeon).", "r²SCAN relaxation in our DFT code, 128 runs (164 atoms): 157 to 1,051 s each on 16 vCPUs (AMD EPYC, Intel Xeon).", "HSE06 single point in our DFT code, 4 runs (164 atoms): 526 to 1,251 s each on 16 vCPUs (AMD EPYC, Intel Xeon)."]}